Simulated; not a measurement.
{"formula": "K4RuO5", "space_group": "C2", "property": "electric field gradients and quadrupole couplings", "method": {"name": "r²SCAN", "program": "dft", "known_error": "In our tests on 74 crystals, none a known magnet or with a U, 83 quadrupole couplings lay typically 10% from the measured ones, but small ones can be far off, and in four salts with nearly degenerate d orbitals Fe's Mössbauer splittings were mostly 1.6 to 3 times too large."}, "notes": ["The gradients are for atoms at rest. Vzz is the tensor's principal value of largest size. A coupling is the size of eQVzz/h, for the isotope's tabulated quadrupole moment Q (Stone, IAEA, INDC(NDS)-0833, 2021). A site's number counts its element's sites in the structure's order.", "The gradients are those of the magnetic state, whose order, uneven filling of the orbitals or slight distortion can give a site a gradient or an asymmetry that the structure's symmetry forbids. Where it makes a site's atoms differ, the largest is given. An NQR line leaves out the hyperfine field of that order, which would split it.", "The remaining notes are on the crystal's structure and ground state.", "r²SCAN can choose the wrong magnetic order, or give one to a crystal that really has none."], "caution": "Some of these results are doubtful; see the notes after them.", "structure": {"cell": {"a": 11.13, "b": 5.617, "c": 7.562, "beta": 130.65}, "sites": [["K", "4c", 0.1199, 0, 0.8308], ["K", "4c", 0.1958, 0.5366, 0.6034], ["Ru", "2a", 0, 0.4814, 0], ["O", "2a", 0, 0.1629, 0], ["O", "4c", 0.0731, 0.4926, 0.824], ["O", "4c", 0.1847, 0.6179, 0.2458]], "relaxed_in": "r²SCAN", "starting_structure": "a calculated one from the Alexandria database"}, "values": {"sites": {"K1": {"Vzz_1e21_V_per_m2": 3.96, "asymmetry": 0.45, "Vzz_axis": "at 64° to its shortest bond (to O)", "isotope": "39K", "quadrupole_coupling_size_MHz": 5.78, "highest_NQR_line_MHz": 2.99}, "K2": {"Vzz_1e21_V_per_m2": -3.2, "asymmetry": 0.87, "Vzz_axis": "at 61° to its shortest bond (to O)", "isotope": "39K", "quadrupole_coupling_size_MHz": 4.66, "highest_NQR_line_MHz": 2.61}, "Ru": {"Vzz_1e21_V_per_m2": -25.8, "asymmetry": 0.5, "isotope": "101Ru", "quadrupole_coupling_size_MHz": 287, "highest_NQR_line_MHz": 82.3}, "O1": {"Vzz_1e21_V_per_m2": -10.9, "asymmetry": 0.89, "isotope": "17O", "quadrupole_coupling_size_MHz": 6.75, "highest_NQR_line_MHz": 1.82}, "O2": {"Vzz_1e21_V_per_m2": 5.92, "asymmetry": 0.5, "isotope": "17O", "quadrupole_coupling_size_MHz": 3.67, "highest_NQR_line_MHz": 1.05}, "O3": {"Vzz_1e21_V_per_m2": -10.9, "asymmetry": 0.87, "isotope": "17O", "quadrupole_coupling_size_MHz": 6.77, "highest_NQR_line_MHz": 1.83}}}, "ground_state": {"method": "r²SCAN", "program": "dft", "energy_above_hull_meV_per_atom": 25, "magnetic_order": "antiferromagnetic"}, "notes_on_the_results": {"notes": ["Where the asymmetry is near 1, Vzz's sign and axis say little.", "The remaining notes are on the crystal's structure and ground state.", "The crystal's relaxation began in space group I4 with 10 atoms in the primitive cell, and didn't keep that symmetry.", "The crystal lies 25 meV per atom above another structure of this formula, one built by analogy with a form of K₄MoO₅, in space group P-1.", "Without a U, the gap in r²SCAN of a compound with moments on an open d shell can be several times too narrow.", "The ground state leaves out spin–orbit coupling, which is strong on Ru, and can change or remove the moments, and with them the order and any gap."]}, "run_times": {"this_property": ["r²SCAN single point with electric field gradients (20 atoms, 120 k-points, spin-polarised): 47 s on 16 vCPUs (Intel Xeon)."]}}